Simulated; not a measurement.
{"formula": "Cu2HfSe3", "space_group": "C2/m", "property": "band gap under pressure", "method": {"name": "r²SCAN, from cells of slightly less and more volume with the shape and atoms relaxed, at 0 K", "program": "dft", "known_error": "In our tests of r²SCAN on nine mostly stiff crystals without moments, the gap's dE/d ln V was on average 1.0 eV from the measured one and its dE/dP 7 meV per GPa, though a soft crystal's error per GPa can be many times that."}, "notes": ["The slopes leave out spin–orbit coupling, which can change them.", "The remaining notes are on the crystal's structure and ground state.", "r²SCAN puts Cu's and Ag's filled d levels too high, so such a compound's gap is typically 0.6 to 1.1 eV too narrow, and can close."], "caution": "Some of these results are doubtful; see the notes after them.", "values": {"gap_slope_with_pressure_meV_per_GPa": -41.5, "gap_slope_with_log_volume_eV": 2.1, "least_direct_gap_slope_with_log_volume_eV": 0.87, "hydrostatic_bulk_modulus_GPa": 50.5}, "structure": {"cell": {"a": 19.151, "b": 3.855, "c": 6.842, "beta": 96.83}, "sites": [["Cu", "4i", 0.045, 0, 0.1596], ["Cu", "4i", 0.2906, 0, 0.5587], ["Hf", "4i", 0.3524, 0, 0.9525], ["Se", "4i", 0.0848, 0, 0.8328], ["Se", "4i", 0.2459, 0, 0.2153], ["Se", "4i", 0.4161, 0, 0.6451]], "relaxed_in": "r²SCAN", "starting_structure": "a calculated one, made by putting other elements into a structure from the Materials Project or the Crystallography Open Database and relaxing it with the learned potential PET-OMat"}, "ground_state": {"method": "r²SCAN", "program": "dft", "energy_above_hull_meV_per_atom": 0, "band_gap_eV": 0.74, "band_gap_with_spin_orbit_eV": 0.7, "magnetic_order": "none"}, "notes_on_the_results": {"notes": ["With 2% less and more volume (steps of 0.02 in ln V), and the shape and atoms relaxed, the pressure changes by +1.08 and −0.94 GPa, which is a bulk modulus of 50.5 GPa. Each 1% of volume changes a by 0.31%, b by 0.23% and c by 0.51%, and the angles too.", "The r²SCAN gap changes by −45 meV when squeezed and by +39 meV when stretched, so dE/d ln V is 2.10 eV and dE/dP is −41.5 meV per GPa.", "The least direct gap changes by −16 meV when squeezed and by +19 meV when stretched, so its dE/d ln V is 0.87 eV and its dE/dP is −17.2 meV per GPa.", "A slope of under 1 eV in the volume is within the method's error, so even its sign is unsure."]}, "run_times": {"this_property": ["r²SCAN relaxation in a fixed cell, 7 runs (12 atoms, 160 k-points): from 17 s (3 steps) to 33 s (4 steps) on 16 vCPUs, summing to 2.9 min.", "r²SCAN single point with band energies, 3 runs (12 atoms, bands at 47 k-points): from 11 s (135 k-points) to 11 s (96 k-points) on 16 vCPUs (AMD EPYC), summing to 33 s.", "Together these used 54 vCPU-minutes."]}}